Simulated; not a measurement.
{"formula": "BaAg2GaAl", "space_group": "Imm2", "property": "electric field gradients and quadrupole couplings", "method": {"name": "r²SCAN", "program": "dft", "known_error": "In our tests on 74 crystals, 83 quadrupole couplings of various elements lay typically 10% from the measured ones, and within 25% four times in five, though small ones can be far off."}, "notes": ["The gradients are for atoms at rest. Vzz is the tensor's principal value of largest size. A coupling is the size of eQVzz/h, for the isotope's tabulated quadrupole moment Q (Stone, IAEA, INDC(NDS)-0833, 2021). A site's number counts its element's sites in the structure's order."], "caution": "Some of these results are doubtful; see the notes after them.", "values": {"sites": {"Ba": {"Vzz_1e21_V_per_m2": -3.15, "asymmetry": 0.57, "isotope": "137Ba", "quadrupole_coupling_size_MHz": 17.9, "highest_NQR_line_MHz": 9.45}, "Ag1": {"Vzz_1e21_V_per_m2": 8.42, "asymmetry": 0.25}, "Ag2": {"Vzz_1e21_V_per_m2": 9.66, "asymmetry": 0.62}, "Ga": {"Vzz_1e21_V_per_m2": -4.27, "asymmetry": 0.04, "isotope": "69Ga", "quadrupole_coupling_size_MHz": 17.6, "highest_NQR_line_MHz": 8.82}, "Al": {"Vzz_1e21_V_per_m2": 1.18, "asymmetry": 0.34, "Vzz_axis": "along b", "isotope": "27Al", "quadrupole_coupling_size_MHz": 4.18, "highest_NQR_line_MHz": 1.23}}}, "structure": {"cell": {"a": 4.587, "b": 4.664, "c": 11.045}, "sites": [["Ba", "2a", 0, 0, 0], ["Ag", "2a", 0, 0, 0.3804], ["Ag", "2b", 0, 0.5, 0.7372], ["Ga", "2a", 0, 0, 0.6271], ["Al", "2b", 0, 0.5, 0.2487]], "relaxed_in": "r²SCAN", "starting_structure": "a calculated one from the Alexandria database"}, "ground_state": {"method": "r²SCAN", "program": "dft", "energy_above_hull_meV_per_atom": 56, "magnetic_order": "none"}, "notes_on_the_results": {"notes": ["By Löwdin's projections, Al's p orbital along the axis of Vzz holds 0.79 electrons, and the two across it 0.76 each on average. These counts move charge from anions to cations, so they compare only between sites with like neighbours, and to about 0.03 electron. In our tests an imbalance of under 0.2 electron followed the gradient poorly.", "At Ba, Ag1, Ag2 and Ga, a coarser mesh of k-points may change the gradient by up to a quarter, or by 0.04 × 10²¹ V/m² where it is small."]}, "run_times": {"this_property": ["r²SCAN single point with electric field gradients (5 atoms, 3,600 k-points): 23 s on 16 vCPUs (AMD EPYC).", "r²SCAN single point with electric field gradients (5 atoms, 1,600 k-points): 54 s on 4 vCPUs (AMD EPYC).", "r²SCAN single point (5 atoms, 864 k-points): 45 s on 4 vCPUs (AMD EPYC).", "Together these used 13 vCPU-minutes."]}}